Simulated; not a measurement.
{"defect": "Ge in place of Si", "place": "7.5 Å into the Si from interface 1, the (001) interface of Si₀.₅Ge₀.₅ under Si", "stack": "Si₀.₅Ge₀.₅ on Si(001)", "series": ["Ge on the Si site of Si in a stack of Si₀.₅Ge₀.₅ on Si(001), by its depth at interface 1, the (001) interface of Si₀.₅Ge₀.₅ under Si"], "model": "The clean cell has 240 atoms and is 12.2 × 12.2 Å in the plane. It repeats 17 Å of Si₀.₅Ge₀.₅ and 16 Å of Si, with no vacuum. The cell is a coherent (001) superlattice of 17 Å of Si₀.₅Ge₀.₅ and 16 Å of Si, with Si's r²SCAN lattice constant in the plane (a = 5.444 Å). The Si₀.₅Ge₀.₅ is compressed by 1.9%. The alloy is quasi-random, with nearly its mean composition in each plane, and its band edges are those of a small cell that was chosen to match larger random ones'. It was built from the ideal lattices, and r²SCAN relaxed its atoms and, with the alloy ordered, its period.", "method": "Plane-wave PAW DFT in our DFT code, with waves that fade out about a cutoff of 510 eV and end at 561, the one k-point (¼, ¼, ¼) and 0.01 eV of Gaussian smearing. The meta-GGA r²SCAN and the screened hybrid HSE06 each relaxed all the atoms, at a fixed lattice. The learned potential PET-MAD, which knows no charge, relaxed 46 starts near this site and proposed 6 forms. Rough neutral single points, and then the relaxed states' orbitals, suggested which charges could be stable with the Fermi level between about -0.5 and 1.1 eV on HSE06's scale below. No charge past ±4 was tried, nor past ±2 in a cell that differs from the clean one only by an O atom or an added H. r²SCAN relaxed the likeliest forms, and some that were built by rule, with the charge +2, +1 or 0. In each charge that it held, it also relaxed any new form among the lowest two that another learned potential found from those forms and 32 or more distortions. That search had two rounds, whose starts and forms are counted together, repeats included. The second had more and other distortions, and handed up to twice as many forms to r²SCAN. HSE06 relaxed the lowest of them and further starts, with the charge 0. Each charge's lowest state was then solved again, in every functional, with a free spin and a search for lower electronic states. A charge counts only if it stays at the defect. Its periodic images are removed by this study's own solution of Komsa and Pasquarello's model, with a Gaussian charge and a fitted dipole between layers of calculated permittivity, lined up at the far atoms. As a check, HSE06 relaxed each state again in a cell of twice the area, without that search. A layer's band edges are calculated apart, in the same functional on a k-mesh, and lined up by the potential at its inner atoms. They are the bulk material's, and lack a thin layer's confinement, though a monolayer's are those of the lone sheet. A crystal's have r²SCAN's shift from spin–orbit coupling, which nothing else has, and a glass's lie in the tails of its bands. No energy has vibrations or temperature.", "known_errors": "Against 10 measured levels of dangling bonds at Si and SiC under SiO₂, HSE06 was 0.58 eV off on average (28% of the gap). That failed our check, as it did no better between like cases than predicting no change. On Si its +1/0 levels were on average 0.31 eV too low (28%), and its 0/−1 levels 0.13 eV too high (12%). On SiC those of a C adatom over a second-layer C, which may not be the measured centre, were 2.01 eV too high (62%). Against 46 measured levels of main-group defects in bulk crystals, placed in the middle of such stacks' channels, HSE06 gave a value for 43, and was 0.13 eV off on average (7% of the gap). That missed our marks, but beat predicting no change between like cases. Against 24 measured levels of transition metals placed likewise, HSE06 was 0.18 eV off on average (13% of the gap). That passed our check. Against 7 measured valence offsets of heterojunctions, HSE06 was 0.12 eV off on average (23% of their size). That missed our marks, but beat predicting no change between like cases. HSE06's isotropic hyperfine couplings were a median of 22% from 9 measured ones. That missed our marks, but beat predicting no change between like cases. This stack's HSE06 barrier for holes from Si₀.₅Ge₀.₅ into Si, as a mean over its interfaces, is 0.15 eV (42%) over one laboratory's measurement. A 4×4 k-mesh moved r²SCAN's formation energies of seven defects by up to 0.03 eV (about 1%) in a stack on Si that is 12 Å wide, and a Si vacancy's by 0.18 eV (about 5%) in one of 11 Å. The search for forms had one round unless the method says two, and it can miss a lower one, above all in a glass. After one round, a harder search put some charge over 0.1 eV lower in r²SCAN in 18 of 70 random defects, by 0.55 eV on average (19% of those formation energies) and up to 1.3. After two, a third round did so in 8 of 50 others, by 0.47 eV on average (23% of those formation energies) and up to 1.0. A state with fewer than two unpaired electrons had our DFT code's light search for lower electronic states, and its standard one lowered none of 180 such states. In 139 defects, VASP's r²SCAN levels on the same structures differed by 0.02 eV on average (0.8% of the first layer's HSE06 gap).", "notes": ["Other charges were tried only in r²SCAN, which gave none that HSE06 took up. This cell can't show a shallow level.", "In HSE06 the conduction band of Si reaches into the gap of Si₀.₅Ge₀.₅, to 0.61 eV, so a level or a Fermi level over that lies in that band."], "conventions": "Edges, levels and orbitals count from each functional's own valence edge of Si₀.₅Ge₀.₅, where that layer comes nearest to the defect. A formation energy has the Fermi level there, and exchanges atoms with Ge and Si. A solid element has its r²SCAN structure, a dense k-mesh, and no spin unless it's Cr, Mn, Fe, Co or Ni. Atoms keep their numbers in the clean stack. The near atoms' places count from the defect's centre, with z across the layers. Each is at its periodic image nearest that, so a bond may cross the cell's edge. An IAO charge is an atom's charge in our DFT code's intrinsic atomic orbitals.", "the_site_in_the_clean_stack_in_HSE06": {"atoms": [{"atom": "Si178", "bonds_angstrom": ["Si 2.356", "Si 2.356", "Si 2.356", "Si 2.357"], "bond_angles_degrees": [109.3, 109.4, 109.5, 109.5, 109.6, 109.6], "iao_charge": 0.0}]}, "band_edges_eV": {"HSE06": {"Si₀.₅Ge₀.₅": {"valence": 0.0, "conduction": 0.73}, "Si": {"valence": -0.51, "conduction": 0.61}}, "HISS": {"Si₀.₅Ge₀.₅": {"valence": 0.0, "conduction": 0.98}, "Si": {"valence": -0.55, "conduction": 0.86}}, "TASK": {"Si₀.₅Ge₀.₅": {"valence": 0.0, "conduction": 0.72}, "Si": {"valence": -0.49, "conduction": 0.51}}, "r²SCAN": {"Si₀.₅Ge₀.₅": {"valence": 0.0, "conduction": 0.42}, "Si": {"valence": -0.48, "conduction": 0.28}}, "G₀W₀ from HSE06, in the bulk crystal, on HSE06's scale, with no like correction to the defect's levels": {"known_error": "G₀W₀'s edges aren't shown to be better than the hybrids'. It has no vertex terms or vibrations, its gap of Si is 1.41 eV, or 26% over the 1.12 measured at room temperature, and a start from r²SCAN made seven crystals' gaps 6 to 15% narrower.", "Si₀.₅Ge₀.₅": {"valence": -0.55, "conduction": 0.42}, "Si": {"valence": -1.06, "conduction": 0.35}}}, "lowest held charges as the Fermi level rises through the gap of Si₀.₅Ge₀.₅": {"HSE06": ["0"], "HISS": ["0"], "TASK": ["0"], "r²SCAN": ["0"]}, "charge_states": [{"charge": "0", "formation_energy_eV": {"HSE06": 0.04, "HISS": 0.01, "r²SCAN": 0.03}, "in_HSE06": {"net_spin_moment_mu_B": 0, "atoms": [{"atom": "Ge241", "bonds_angstrom": {"Si163": 2.393, "Si183": 2.393, "Si188": 2.393, "Si168": 2.394}, "bond_angles_degrees": [109.3, 109.4, 109.5, 109.5, 109.6, 109.6], "iao_charge": -0.09}], "new_bonds_angstrom": {"Si163–Ge241": 2.39, "Si168–Ge241": 2.39, "Si183–Ge241": 2.39, "Si188–Ge241": 2.39}, "largest_move_of_a_host_atom_angstrom": {"within 5 Å": 0.04, "beyond": 0.01}, "included_correction_for_periodic_images_eV": 0.0, "near_atoms_angstrom": {"Ge241": [0.0, 0.0, 0.0], "Si163": [-0.62, 1.85, -1.38], "Si183": [-1.86, -0.62, 1.38], "Si188": [1.85, 0.62, 1.38], "Si168": [0.62, -1.85, -1.38], "Si193": [-2.44, 1.22, 2.72], "Si159": [1.21, 2.44, -2.72], "Si195": [2.44, -1.22, 2.73], "Si198": [-1.22, -2.44, 2.72], "Si158": [-1.22, -2.44, -2.72], "Si171": [3.66, 1.22, 0.0], "Si173": [-3.66, -1.21, 0.0], "Si175": [1.22, -3.66, 0.0], "Si155": [2.44, -1.22, -2.73], "Si153": [-2.44, 1.22, -2.73], "Si174": [-1.22, 3.66, 0.0], "Si199": [1.22, 2.44, 2.73]}}, "change of HSE06's formation energy in a cell of twice the area, eV": 0.0}], "charges_tried_and_not_held": {"r²SCAN": {"+2": "a hole lay in the stack's own filled states, wholly or in part", "+1": "a hole lay in the stack's own filled states, wholly or in part"}}, "agreement_of_the_functionals": {"formation_energies_of_one_sign": "1 of 1"}, "run_times": ["r²SCAN relaxation in our DFT code, 5 runs (240 atoms): 43 to 270 s each on 16 vCPUs (AMD EPYC).", "search of the defect's forms with the learned potential PET-MAD, 2 runs (240 atoms): 131 to 175 s each on 16 vCPUs (Intel Xeon).", "r²SCAN single point with a search for lower states in our DFT code, 2 runs (240 atoms): 144 to 335 s each on 16 vCPUs (AMD EPYC, AMD EPYC 9755).", "r²SCAN rough single points on the proposed forms in our DFT code (240 atoms): 114 s on 16 vCPUs (AMD EPYC 9755).", "relaxations with a learned potential, and not DFT, 2 runs (240 atoms): 4 to 5 s each on one shared H100.", "HSE06 relaxation in our DFT code, 2 runs (240 to 480 atoms): 14 to 33 s each on one H200.", "HSE06 single point with a search for lower states in our DFT code (240 atoms): 37 s on one H200.", "HSE06 relaxation in our DFT code (240 atoms): 133 s on 32 vCPUs (AMD EPYC).", "HSE06 single point with a search for lower states in our DFT code (240 atoms): 1,630 s on 32 vCPUs (AMD EPYC 9755).", "HISS single point with a search for lower states in our DFT code (240 atoms): 1,123 s on 32 vCPUs (AMD EPYC).", "HISS single point with a search for lower states in our DFT code (240 atoms): 59 s on one H100.", "TASK single point with a search for lower states in our DFT code, 2 runs (240 atoms): 131 to 262 s each on 16 vCPUs (AMD EPYC).", "HSE06 relaxation in our DFT code (480 atoms): 37 s on one H100."]}